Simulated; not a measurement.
{"formula": "Ti7MoN8", "space_group": "Fm-3m", "property": "phonon spectrum", "method": {"name": "harmonic phonons by finite displacements in r²SCAN", "program": "Our DFT code for the forces and phonopy 4.13 for the interpolation, with our own scripts for the force constants and sums", "known_error": "In our tests of r²SCAN, 11 of 136 crystals with a measured structure had an imaginary mode, and in 7 crystals whose lowest mode was at 20i to 73i cm⁻¹, VASP's lay within 9 cm⁻¹ of it."}, "notes": ["The force constants are from frozen waves at 3 distinct wavevectors, on a superlattice that is at least 11 Å across.", "The electrons are smeared by 0.15 eV, which weakens any anomaly that comes from the Fermi surface.", "The zone's boundary is listed only where a wave doubles the cell.", "In a metal an imaginary mode can depend on the functional: in our test on a compound without moments, one of about 70i cm⁻¹ in r²SCAN was a real 75 in PBEsol.", "The k-points can move a metal's low modes far: in our tests a denser mesh raised one by half in one metal, and made a large imaginary one real in another.", "The dispersion's lines are in the reciprocal axes of the conventional cell, and run from Γ up to the wave that doubles the primitive cell. A point with * is interpolated, which is least sure for the lowest branches, and can make a real mode imaginary.", "A negative frequency is an imaginary one."], "caution": "Some of these results are doubtful; see the notes after them.", "structure": {"cell": {"a": 8.484}, "sites": [["Ti", "4a", 0, 0, 0], ["Ti", "24d", 0, 0.25, 0.25], ["Mo", "4b", 0.5, 0.5, 0.5], ["N", "8c", 0.25, 0.25, 0.25], ["N", "24e", 0.2448, 0, 0]], "relaxed_in": "r²SCAN", "starting_structure": "an ordered model of a disordered alloy, made by putting other elements into a structure from the Materials Project or the Crystallography Open Database and relaxing it with the learned potential PET-OMat"}, "values": {"has_imaginary_modes": true, "most_imaginary_frequency_cm-1": -187, "most_imaginary_at": "L", "highest_frequency_cm-1": 627, "optical_frequencies_at_gamma_cm-1": [-81, -81, -81, 105, 105, 105, 167, 167, 167, 185, 185, 247, 247, 247, 263, 267, 267, 267, 310, 310, 310, 491, 491, 491, 512, 512, 512, 525, 525, 525, 528, 528, 528, 537, 537, 537, 560, 560, 560, 582, 582, 587, 587, 587, 622], "frequencies_at_zone_boundary_cm-1": {"L": [-187, -187, 72, 156, 160, 160, 161, 161, 162, 162, 175, 227, 227, 230, 230, 230, 252, 252, 278, 283, 290, 298, 298, 308, 513, 513, 520, 521, 521, 528, 528, 533, 533, 535, 535, 536, 543, 547, 554, 554, 557, 557, 566, 566, 587, 592, 592, 612], "X": [89, 89, 146, 146, 153, 161, 161, 173, 182, 189, 189, 214, 229, 239, 239, 241, 249, 258, 260, 261, 286, 286, 288, 288, 479, 479, 488, 488, 496, 496, 510, 511, 518, 519, 519, 528, 528, 545, 545, 545, 546, 556, 565, 577, 577, 598, 602, 627]}, "dispersion_cm-1": {"(ζ, 0, 0)": {"ζ = 0": [-81, -81, -81, 0, 0, 0, 105, 105, 105, 167, 167, 167, 185, 185, 247, 247, 247, 263, 267, 267, 267, 310, 310, 310, 491, 491, 491, 512, 512, 512, 525, 525, 525, 528, 528, 528, 537, 537, 537, 560, 560, 560, 582, 582, 587, 587, 587, 622], "ζ = 1/6*": [-82, -81, -81, 47, 47, 65, 105, 105, 111, 167, 167, 168, 185, 189, 245, 249, 249, 264, 266, 269, 269, 307, 309, 309, 492, 492, 498, 512, 512, 516, 525, 525, 526, 528, 528, 528, 538, 538, 540, 558, 558, 560, 584, 584, 584, 585, 585, 622], "ζ = 1/2*": [-58, -58, 21, 110, 110, 130, 130, 150, 166, 166, 176, 177, 186, 213, 232, 246, 251, 251, 279, 281, 281, 287, 303, 303, 493, 493, 506, 506, 513, 513, 524, 525, 526, 527, 527, 534, 538, 538, 548, 551, 551, 565, 570, 579, 579, 592, 592, 622], "ζ = 1": [89, 89, 146, 146, 153, 161, 161, 173, 182, 189, 189, 214, 229, 239, 239, 241, 249, 258, 260, 261, 286, 286, 288, 288, 479, 479, 488, 488, 496, 496, 510, 511, 518, 519, 519, 528, 528, 545, 545, 545, 546, 556, 565, 577, 577, 598, 602, 627]}, "(ζ, ζ, 0)": {"ζ = 0": [-81, -81, -81, 0, 0, 0, 105, 105, 105, 167, 167, 167, 185, 185, 247, 247, 247, 263, 267, 267, 267, 310, 310, 310, 491, 491, 491, 512, 512, 512, 525, 525, 525, 528, 528, 528, 537, 537, 537, 560, 560, 560, 582, 582, 587, 587, 587, 622], "ζ = 1/2*": [-171, -25, 113, 129, 133, 136, 158, 167, 179, 181, 182, 194, 218, 223, 225, 236, 252, 263, 277, 277, 289, 291, 292, 299, 493, 503, 512, 516, 517, 519, 521, 528, 530, 532, 534, 535, 535, 541, 548, 550, 563, 564, 566, 567, 580, 588, 593, 622], "ζ = 1": [89, 89, 146, 146, 153, 161, 161, 173, 182, 189, 189, 214, 229, 239, 239, 241, 249, 258, 260, 261, 286, 286, 288, 288, 479, 479, 488, 488, 496, 496, 510, 511, 518, 519, 519, 528, 528, 545, 545, 545, 546, 556, 565, 577, 577, 598, 602, 627]}, "(ζ, ζ, ζ)": {"ζ = 0": [-81, -81, -81, 0, 0, 0, 105, 105, 105, 167, 167, 167, 185, 185, 247, 247, 247, 263, 267, 267, 267, 310, 310, 310, 491, 491, 491, 512, 512, 512, 525, 525, 525, 528, 528, 528, 537, 537, 537, 560, 560, 560, 582, 582, 587, 587, 587, 622], "ζ = 1/4*": [-142, -142, 88, 103, 103, 116, 135, 135, 161, 169, 169, 180, 197, 197, 239, 251, 251, 259, 259, 280, 289, 301, 302, 302, 503, 503, 512, 516, 519, 519, 525, 525, 527, 531, 531, 533, 540, 545, 545, 555, 555, 565, 574, 577, 577, 589, 589, 620], "ζ = 1/2": [-187, -187, 72, 156, 160, 160, 161, 161, 162, 162, 175, 227, 227, 230, 230, 230, 252, 252, 278, 283, 290, 298, 298, 308, 513, 513, 520, 521, 521, 528, 528, 533, 533, 535, 535, 536, 543, 547, 554, 554, 557, 557, 566, 566, 587, 592, 592, 612]}}, "density_of_states": {"bin_width_cm-1": 40, "percent_of_modes": [0, 1, 2, 7, 11, 7, 10, 8, 0, 0, 0, 0, 13, 23, 11, 3], "percent_imaginary": 3.4}, "mean_frequency_cm-1": null, "zero_point_energy_meV_per_atom": null, "vibrational_entropy_J_per_K_mol_atoms": null, "isochoric_heat_capacity_J_per_K_mol_atoms": null}, "ground_state": {"method": "r²SCAN", "program": "our DFT code", "energy_above_hull_meV_per_atom": 29, "magnetic_order": "none"}, "notes_on_the_results": {"notes": ["The imaginary modes weren't calculated again with more k-points, although too few can make one where the bands are steep.", "There are imaginary modes at 2 of the 3 wavevectors that were calculated. The lowest calculated mode is 187i cm⁻¹ at L. It has 52% of its kinetic energy on Mo, 37% on Ti and 11% on N, and moves the atoms mostly across the wavevector. Mo moves furthest. So the crystal, as calculated, would distort at 0 K, unless zero-point motion prevents it. Heat can make such a structure stable, which harmonic phonons can't show.", "The sums over the modes don't count as values, since they need every mode to be real. With every imaginary mode, which is 3.4% of all, taken as a real one of the same size, the sums over the zone give a mean frequency of 374 cm⁻¹, a zero-point energy of 69.5 meV per atom, and at 298 K an entropy of 17.5 and a heat capacity of 18.7 J/(K·mol of atoms). The lowest gap in the spectrum runs from 310 to 479 cm⁻¹."]}, "run_times": {"this_property": ["Our DFT code, r²SCAN single point (16 atoms, 864 k-points): 17 s on 4 vCPUs (AMD EPYC).", "Our DFT code, r²SCAN single point, 17 runs: from 50 s (16 atoms, 864 k-points) to 3.5 min (32 atoms, 432 k-points) on 16 vCPUs (AMD EPYC), summing to 39 min.", "phonopy, phonon spectrum and thermal properties from given force constants (16 atoms): 2 s on 4 vCPUs (Intel Xeon).", "phonopy, phonon density of states from given force constants (16 atoms): 2 s on 4 vCPUs (Intel Xeon).", "phonopy, phonon dispersion from given force constants (16 atoms): 1 s on 4 vCPUs (Intel Xeon).", "Together these used 10 vCPU-hours."]}}